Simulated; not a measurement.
{"defect": "Ga in place of Si", "place": "5.0 Å into the amorphous Si₃N₄ from interface 2, the N face, (000-1), of GaN under Si₃N₄", "stack": "Si₃N₄ on the polar faces of GaN", "series": ["Ga on the Si site of amorphous Si₃N₄ in a stack of Si₃N₄ on the polar faces of GaN, by its depth at interface 2, the N face, (000-1), of GaN under Si₃N₄"], "model": "The clean cell has 292 atoms and is 11.5 × 11.5 Å in the plane. It repeats 12 Å of GaN and 11 Å of amorphous Si₃N₄, with no vacuum. In the plane the GaN has r²SCAN's lattice constant (a = 3.184 Å). The film is one small network of about 3.0 g/cm³, which stands in for the glass. 10% of its atoms are H, which its band edges and permittivity leave out. Interface 1 has 13 Ga–N bonds to the film. Interface 2 has seven N–Si bonds to the film, with three threefold N atoms left unbonded to it. Both faces' bonding was chosen by counting electrons, to fill every bond and to offset the crystal's polarisation. In r²SCAN the highest filled level, which lies mostly on N in the film, is 0.4 eV over the channel's valence edge. The cell has one twofold N atom, five fourfold N atoms and one fivefold Si atom. The cell is one of 48 networks that were annealed by switching bonds under a model of springs, with 21 H atoms on chosen sorts of site. The learned potential PET-MAD relaxed the lowest, and r²SCAN chose among eight for a low energy, a clean gap, a small field in the channel and a usual density. The cell was aged until 47 anneals and pushes with PET-MAD proposed nothing that r²SCAN put 0.01 eV lower. r²SCAN then relaxed its atoms and its period. A real interface has many local structures, and this is only one.", "method": "Plane-wave PAW DFT in our DFT code, with waves that fade out about a cutoff of 510 eV and end at 561, the one k-point (¼, ¼, ¼) and 0.01 eV of Gaussian smearing. The meta-GGA r²SCAN and the screened hybrid HSE06 each relaxed all the atoms, at a fixed lattice. The learned potential PET-MAD, which knows no charge, relaxed 50 starts near this site and proposed 13 forms. Rough neutral single points, and then the relaxed states' orbitals, suggested which charges could be stable with the Fermi level between about 0.2 and 4.8 eV on HSE06's scale below. No charge past ±4 was tried, nor past ±2 in a cell that differs from the clean one only by an O atom or an added H. r²SCAN relaxed the likeliest forms, and some that were built by rule, with the charge +1, 0, −1 or −2. In each charge that it held, it also relaxed any new form among the lowest two that another learned potential found from those forms and 32 or more distortions. That search had two rounds, whose starts and forms are counted together, repeats included. The second had more and other distortions, and handed up to twice as many forms to r²SCAN. HSE06 relaxed the lowest of them and further starts, with the charge +1, 0 or −1. Each charge's lowest state was then solved again, in every functional, with a free spin and a search for lower electronic states. A charge counts only if it stays at the defect. Its periodic images are removed by this study's own solution of Komsa and Pasquarello's model, with a Gaussian charge and a fitted dipole between layers of calculated permittivity, lined up at the far atoms. As a check, HSE06 relaxed each state again in a cell of twice the area, without that search. A layer's band edges are calculated apart, in the same functional on a k-mesh, and lined up by the potential at its inner atoms. They are the bulk material's, and lack a thin layer's confinement, though a monolayer's are those of the lone sheet. A crystal's have r²SCAN's shift from spin–orbit coupling, which nothing else has, and a glass's lie in the tails of its bands. No energy has vibrations or temperature.", "known_errors": "Against 10 measured levels of dangling bonds at Si and SiC under SiO₂, HSE06 was 0.58 eV off on average (28% of the gap). That failed our check, as it did no better between like cases than predicting no change. On Si its +1/0 levels were on average 0.31 eV too low (28%), and its 0/−1 levels 0.13 eV too high (12%). On SiC those of a C adatom over a second-layer C, which may not be the measured centre, were 2.01 eV too high (62%). On the hollow site, which was tried afterwards, its +1/0 level was 0.43 eV too low (13%), and its 0/−1 level 0.92 eV too high (28%). Against 46 measured levels of main-group defects in bulk crystals, placed in the middle of such stacks' channels, HSE06 gave a value for 43, and was 0.13 eV off on average (7% of the gap). That missed our marks, but beat predicting no change between like cases. Against 24 measured levels of transition metals placed likewise, HSE06 was 0.18 eV off on average (13% of the gap). That passed our check. Against 9 measured levels in insulators, which are less surely assigned, HSE06 gave a value for 7, and was 0.54 eV off on average (8% of the insulator's calculated gap), mostly too low. That missed our marks, but beat predicting no change between like cases. Against 36 measured valence offsets at insulators, HSE06 was 0.73 eV off on average (36% of their size), mostly too low. That missed our marks, but beat predicting no change between like cases. HSE06's isotropic hyperfine couplings were a median of 22% from 9 measured ones. That missed our marks, but beat predicting no change between like cases. This stack's HSE06 barrier for holes from amorphous Si₃N₄ into GaN, at its (0001) face, is 0.10 eV (23%) over the median of 4 laboratories' measurements, which span 1.6 eV. This stack's HSE06 barrier for holes from GaN into amorphous Si₃N₄, at its (000-1) face, is 0.51 eV (11% of the latter layer's calculated gap) under the median of 2 laboratories' measurements. At the nitride's K centre (a dangling bond on Si with three N behind it), HSE06 had the neutral's spin on that Si, as measured, at 6 of 6 sites, and the measured negative U at 2 of 6 sites (with no value at 1). The mean of its two levels was 1.22 eV too low (27% of the gap). This is no independent check. A 4×4 k-mesh moved r²SCAN's formation energies of seven defects by up to 0.03 eV (about 1%) in a stack on Si that is 12 Å wide, and a Si vacancy's by 0.18 eV (about 5%) in one of 11 Å. The search for forms had one round unless the method says two, and it can miss a lower one, above all in a glass. After one round, a harder search put some charge over 0.1 eV lower in r²SCAN in 18 of 70 random defects, by 0.55 eV on average (19% of those formation energies) and up to 1.3. After two, a third round did so in 8 of 50 others, by 0.47 eV on average (23% of those formation energies) and up to 1.0. A state with fewer than two unpaired electrons had our DFT code's light search for lower electronic states, and its standard one lowered none of 180 such states. In 139 defects, VASP's r²SCAN levels on the same structures differed by 0.02 eV on average (0.8% of the first layer's HSE06 gap).", "notes": ["In HSE06's charge +1 the stack's own anions have bonded to each other (N268–N270), which takes two holes. A level that makes such a bond may be the stack's own, and the search reaches it beside only some defects.", "The defect may have further levels in its own layer's wider gap, since a charge whose orbital lies in the bands of GaN can't be kept on it here.", "In HSE06 the valence band of amorphous Si₃N₄ reaches into the gap of GaN, to 0.43 eV, so a level or a Fermi level under that lies in that band."], "conventions": "Edges, levels and orbitals count from each functional's own valence edge of GaN, where that layer comes nearest to the defect. A formation energy has the Fermi level there, and exchanges atoms with α-Ga and Si. A solid element has its r²SCAN structure, a dense k-mesh, and no spin unless it's Cr, Mn, Fe, Co or Ni. A hybrid's energy for a metal is a doubtful zero, as the program often warned there of an unstable state, and its search lowered Co and Ni by 0.1 to 0.3 eV an atom. Atoms keep their numbers in the clean stack. The near atoms' places count from the defect's centre, with z across the layers. Each is at its periodic image nearest that, so a bond may cross the cell's edge. An IAO charge is an atom's charge in our DFT code's intrinsic atomic orbitals. A distortion includes any shift of whole layers against each other, which so small a cell can exaggerate.", "the_site_in_the_clean_stack_in_HSE06": {"atoms": [{"atom": "Si228", "bonds_angstrom": ["N 1.713", "N 1.722", "N 1.754", "N 1.773"], "bond_angles_degrees": [87.5, 98.9, 111.0, 112.7, 116.9, 122.3], "iao_charge": 1.49}]}, "band_edges_eV": {"HSE06": {"GaN": {"valence": 0.0, "conduction": 3.21}, "amorphous Si₃N₄": {"valence": 0.43, "conduction": 4.87}}, "HISS": {"GaN": {"valence": 0.0, "conduction": 4.06}, "amorphous Si₃N₄": {"valence": 0.34, "conduction": 5.62}}, "TASK": {"GaN": {"valence": 0.0, "conduction": 3.11}, "amorphous Si₃N₄": {"valence": 0.52, "conduction": 5.03}}, "r²SCAN": {"GaN": {"valence": 0.0, "conduction": 2.36}, "amorphous Si₃N₄": {"valence": 0.5, "conduction": 4.05}}, "G₀W₀ from HSE06, in the bulk crystal, on HSE06's scale, with no like correction to the defect's levels": {"known_error": "G₀W₀'s edges aren't shown to be better than the hybrids'. It has no vertex terms or vibrations, its gap of Si is 1.41 eV, or 26% over the 1.12 measured at room temperature, and a start from r²SCAN made seven crystals' gaps 6 to 15% narrower.", "GaN": {"valence": -0.8, "conduction": 3.11}}}, "lowest held charges as the Fermi level rises through the gap of GaN": {"HSE06": ["+1", "0", "−1"], "HISS": ["+1", "0", "−1"], "TASK": ["+1", "0", "−1"], "r²SCAN": ["+1", "0", "−1"]}, "charge_transition_levels": [{"charges": "+1/0", "eV": {"HSE06": 1.97, "HISS": 2.22, "TASK": 0.96, "r²SCAN": 1.17}, "against GaN": {"in the gap": ["HSE06", "HISS", "TASK", "r²SCAN"]}, "in_HSE06": {"both_charges_can_be_the_lowest": true, "mass_weighted_distortion_angstrom_root_u": 5.1, "note": "The two charges differ in their bonds, so the distortion and any relaxation energy include that rebonding, which may have a barrier.", "from the edges of GaN, eV": {"over_valence": 1.97, "under_conduction": 1.24}, "from the edges of amorphous Si₃N₄, eV": {"over_valence": 1.54, "under_conduction": 2.9}, "eV in a cell of twice the area": 1.92}}, {"charges": "0/−1", "eV": {"HSE06": 2.15, "HISS": 2.51, "TASK": 1.78, "r²SCAN": 1.64}, "against GaN": {"in the gap": ["HSE06", "HISS", "TASK", "r²SCAN"]}, "in_HSE06": {"both_charges_can_be_the_lowest": true, "mass_weighted_distortion_angstrom_root_u": 8.9, "note": "The two charges differ in their bonds, so the distortion and any relaxation energy include that rebonding, which may have a barrier.", "from the edges of GaN, eV": {"over_valence": 2.15, "under_conduction": 1.06}, "from the edges of amorphous Si₃N₄, eV": {"over_valence": 1.73, "under_conduction": 2.72}, "at the fixed atoms of charge 0": {"vertical_level_eV": 3.41, "relaxation_energy_eV": 1.25}, "eV in a cell of twice the area": 2.25}}], "U = E(q+1) + E(q−1) − 2E(q), in eV, by q": {"0": {"HSE06": 0.18, "HISS": 0.29, "TASK": 0.81, "r²SCAN": 0.47}}, "charge_states": [{"charge": "+1", "formation_energy_eV": {"HSE06": 0.1, "HISS": -0.07, "r²SCAN": 0.81}, "in_HSE06": {"net_spin_moment_mu_B": 0, "atoms": [{"atom": "Ga293", "bonds_angstrom": {"N237": 1.868, "N282": 1.909, "N247": 1.967, "N270": 2.193}, "bond_angles_degrees": [80.5, 89.3, 94.3, 106.9, 117.4, 135.5], "iao_charge": 0.9}, {"atom": "Si223", "bonds_angstrom": {"N177": 1.695, "N235": 1.706, "N270": 1.804, "N250": 1.845}, "bond_angles_degrees": [87.1, 103.4, 107.6, 113.1, 119.2, 123.0], "iao_charge": 1.49, "iao_charge_in_the_clean_stack": 1.44}, {"atom": "N268", "bonds_angstrom": {"N270": 1.486, "Si220": 1.733, "Si222": 1.842}, "bond_angles_degrees": [104.1, 122.6, 128.7], "iao_charge": -0.71, "iao_charge_in_the_clean_stack": -1.09}], "new_bonds_angstrom": {"Si223–N250": 1.85, "N237–Ga293": 1.87, "N247–Ga293": 1.97, "N268–N270": 1.49, "N270–Ga293": 2.19, "N282–Ga293": 1.91}, "broken_bonds_angstrom": {"Si223–N268": 2.59}, "largest_move_of_a_host_atom_angstrom": {"within 5 Å": 1.07, "beyond": 0.28}, "localised_orbitals": [{"eV": 4.0, "spin": "both", "filling": 0.0, "share_on_the_near_atoms": 0.62, "largest_shares": {"Ga293": 0.29, "N270": 0.09, "N282": 0.08, "N289": 0.05}}], "included_correction_for_periodic_images_eV": 0.11, "near_atoms_angstrom": {"Ga293": [0.05, -0.09, -0.02], "N237": [-0.61, -0.9, 1.52], "N282": [1.79, 0.22, 0.71], "N247": [-0.32, -1.88, -0.74], "N270": [-1.81, 1.06, -0.19], "Si212": [-0.77, -2.45, 0.83], "N289": [-0.75, -0.16, -2.72], "N268": [-2.69, 0.52, 0.88], "Si217": [-2.3, 0.38, -1.95], "Si202": [-0.32, -1.87, -2.42], "Si204": [0.05, -0.48, 3.05], "Si207": [2.85, -1.18, 0.77], "Si226": [2.7, 1.68, 0.56], "Si222": [-2.41, -0.94, 1.97], "Si223": [-1.89, 2.85, 0.06], "H180": [1.04, 3.21, 0.78], "N255": [2.98, -1.53, -0.95], "N235": [-1.17, 3.64, 1.4], "N177": [-1.83, 3.58, -1.46], "Si220": [-3.78, 1.52, 1.78], "N250": [-3.51, 3.09, 0.91]}}, "change of HSE06's formation energy in a cell of twice the area, eV": 0.07, "higher_forms_without_the_electronic_search": {"r²SCAN": [{"eV_higher": 2.5, "net_spin_moment_mu_B": 0, "new_bonds_angstrom": {"Si213–N247": 1.99, "Si223–N250": 1.94, "N237–Ga293": 1.82, "N247–Ga293": 2.21, "N268–Ga293": 1.89, "N270–Ga293": 1.81}, "broken_bonds_angstrom": {"Si222–N237": 2.79, "Si223–N268": 3.3}}, {"eV_higher": 2.68, "net_spin_moment_mu_B": 0, "new_bonds_angstrom": {"Si222–N265": 1.94, "Si222–N267": 2.11, "Si223–N250": 2.19, "N237–N263": 1.61, "N237–Ga293": 2.1, "N247–Ga293": 1.94, "N270–Ga293": 1.83, "N282–Ga293": 1.91}, "broken_bonds_angstrom": {"Si222–N237": 2.52, "Si222–N263": 3.02}}]}}, {"charge": "0", "formation_energy_eV": {"HSE06": 2.08, "HISS": 2.16, "r²SCAN": 1.98}, "in_HSE06": {"net_spin_moment_mu_B": 1, "atoms": [{"atom": "Ga293", "bonds_angstrom": {"N237": 1.896, "N270": 1.928, "N282": 1.93, "N247": 2.01}, "bond_angles_degrees": [79.8, 95.2, 107.3, 111.9, 112.8, 132.6], "iao_charge": 0.93}, {"atom": "N268", "bonds_angstrom": {"Si220": 1.666, "Si222": 1.723}, "bond_angles_degrees": [124.5], "iao_charge": -0.9, "iao_charge_in_the_clean_stack": -1.09}, {"atom": "N256", "bonds_angstrom": {"Si196": 1.835, "Si216": 1.837, "Si222": 1.948}, "bond_angles_degrees": [83.2, 107.8, 133.6], "iao_charge": -0.98, "iao_charge_in_the_clean_stack": -1.09}, {"atom": "Si223", "bonds_angstrom": {"N270": 1.695, "N177": 1.712, "N235": 1.73, "N250": 1.953}, "bond_angles_degrees": [83.1, 103.7, 107.3, 116.0, 119.0, 126.2], "iao_charge": 1.48, "iao_charge_in_the_clean_stack": 1.44}], "new_bonds_angstrom": {"Si223–N250": 1.95, "N237–Ga293": 1.9, "N247–Ga293": 2.01, "N270–Ga293": 1.93, "N282–Ga293": 1.93}, "broken_bonds_angstrom": {"Si223–N268": 3.21}, "largest_move_of_a_host_atom_angstrom": {"within 5 Å": 0.98, "beyond": 0.32}, "hirshfeld_spins": {"N268": 0.54, "N256": 0.29}, "hyperfine_couplings_MHz": [{"atom": "N268", "isotope": "N-14", "isotropic": 20.8, "principal_values": [-11.7, -10.5, 84.7]}, {"atom": "N256", "isotope": "N-14", "isotropic": 17.2, "principal_values": [-0.7, -0.4, 52.6]}, {"atom": "Si222", "isotope": "Si-29", "isotropic": 29.4, "principal_values": [26.9, 30.3, 31.1]}, {"atom": "Si220", "isotope": "Si-29", "isotropic": 13.7, "principal_values": [8.6, 15.8, 16.8]}], "localised_orbitals": [{"eV": 3.15, "spin": "down", "filling": 0.0, "share_on_the_near_atoms": 0.56, "largest_shares": {"N268": 0.48, "N256": 0.26}}], "included_correction_for_periodic_images_eV": 0.0, "near_atoms_angstrom": {"Ga293": [0.0, 0.0, 0.0], "N237": [-0.71, -0.86, 1.53], "N270": [-1.32, 1.27, -0.61], "N282": [1.78, 0.21, 0.72], "N247": [-0.33, -1.84, -0.74], "Si212": [-0.79, -2.41, 0.82], "Si217": [-2.13, 0.46, -1.96], "N289": [-0.71, -0.23, -2.87], "Si202": [-0.3, -1.87, -2.43], "Si204": [0.0, -0.49, 3.05], "Si207": [2.86, -1.17, 0.77], "Si226": [2.69, 1.66, 0.56], "Si223": [-1.75, 2.81, -0.05], "N268": [-3.17, 0.2, 1.16], "Si222": [-2.5, -1.08, 2.11], "H180": [1.04, 3.2, 0.75], "N255": [3.0, -1.53, -0.95], "N235": [-1.12, 3.59, 1.36], "N177": [-1.8, 3.76, -1.47], "Si220": [-3.83, 1.59, 1.8], "N250": [-3.46, 3.04, 0.86], "Si196": [-3.23, 0.3, 4.08], "N256": [-4.22, -0.78, 2.97], "Si216": [-5.46, -0.45, 1.66]}}, "change of HSE06's formation energy in a cell of twice the area, eV": 0.02, "higher_forms_without_the_electronic_search": {"HSE06": [{"eV_higher": 0.04, "net_spin_moment_mu_B": 1, "new_bonds_angstrom": {"Si204–N282": 1.76, "Si223–N250": 1.92, "N237–Ga293": 1.89, "N247–Ga293": 2.05, "N268–Ga293": 1.91, "N270–Ga293": 1.83}, "broken_bonds_angstrom": {"Si204–N263": 3.32, "Si222–N237": 2.47, "Si223–N268": 3.34}}], "r²SCAN": [{"eV_higher": 0.06, "net_spin_moment_mu_B": 1, "new_bonds_angstrom": {"Si204–N282": 1.76, "Si223–N250": 1.93, "N237–Ga293": 1.88, "N247–Ga293": 2.06, "N268–Ga293": 1.91, "N270–Ga293": 1.83}, "broken_bonds_angstrom": {"Si204–N263": 3.3, "Si222–N237": 2.49, "Si223–N268": 3.34}}, {"eV_higher": 0.79, "net_spin_moment_mu_B": 1, "new_bonds_angstrom": {"Si223–N250": 1.98, "N237–Ga293": 1.89, "N247–Ga293": 1.97, "N270–Ga293": 1.92, "N282–Ga293": 1.9}}, {"eV_higher": 1.32, "net_spin_moment_mu_B": 1, "new_bonds_angstrom": {"Si223–N250": 1.87, "N237–Ga293": 1.96, "N247–Ga293": 2.1, "N268–N270": 1.48, "N282–Ga293": 1.98}, "broken_bonds_angstrom": {"Si223–N268": 2.61}}]}}, {"charge": "−1", "formation_energy_eV": {"HSE06": 4.23, "HISS": 4.67, "r²SCAN": 3.63}, "in_HSE06": {"net_spin_moment_mu_B": 0, "atoms": [{"atom": "Ga293", "bonds_angstrom": {"N270": 1.872, "N247": 1.937, "N237": 1.949, "N282": 2.071}, "bond_angles_degrees": [81.7, 83.8, 107.4, 113.0, 117.4, 133.7], "iao_charge": 0.94}, {"atom": "Si204", "bonds_angstrom": {"N173": 1.667, "N183": 1.753, "N237": 1.753, "N282": 1.873}, "bond_angles_degrees": [93.0, 96.7, 106.5, 115.4, 116.4, 124.2], "iao_charge": 1.43, "iao_charge_in_the_clean_stack": 1.42}, {"atom": "N263", "bonds_angstrom": {"Si222": 1.649, "Si196": 1.69}, "bond_angles_degrees": [102.9], "iao_charge": -1.21, "iao_charge_in_the_clean_stack": -1.14}, {"atom": "Si222", "bonds_angstrom": {"N263": 1.649, "N268": 1.693, "N237": 1.814, "N271": 1.821}, "bond_angles_degrees": [89.3, 103.4, 109.3, 114.0, 114.6, 121.5], "iao_charge": 1.45, "iao_charge_in_the_clean_stack": 1.43}, {"atom": "N256", "bonds_angstrom": {"Si216": 1.695, "Si196": 1.715}, "bond_angles_degrees": [118.4], "iao_charge": -1.19, "iao_charge_in_the_clean_stack": -1.09}, {"atom": "Si223", "bonds_angstrom": {"N270": 1.697, "N177": 1.715, "N235": 1.731, "N250": 1.895}, "bond_angles_degrees": [84.3, 102.0, 108.8, 116.6, 118.8, 125.6], "iao_charge": 1.49, "iao_charge_in_the_clean_stack": 1.44}, {"atom": "N268", "bonds_angstrom": {"Si220": 1.64, "Si222": 1.693, "Si216": 2.166}, "bond_angles_degrees": [81.4, 108.8, 127.8], "iao_charge": -1.15, "iao_charge_in_the_clean_stack": -1.09}], "new_bonds_angstrom": {"Si204–N282": 1.87, "Si216–N268": 2.17, "Si223–N250": 1.9, "N237–Ga293": 1.95, "N247–Ga293": 1.94, "N270–Ga293": 1.87, "N282–Ga293": 2.07}, "broken_bonds_angstrom": {"Si204–N263": 3.43, "Si222–N256": 3.05, "Si223–N268": 3.48}, "largest_move_of_a_host_atom_angstrom": {"within 5 Å": 1.11, "beyond": 1.15}, "included_correction_for_periodic_images_eV": 0.04, "near_atoms_angstrom": {"Ga293": [-0.11, -0.01, -0.04], "N270": [-1.33, 1.27, -0.64], "N237": [-0.62, -0.81, 1.66], "N282": [1.73, 0.1, 0.91], "N247": [-0.3, -1.82, -0.71], "Si212": [-0.71, -2.4, 0.87], "Si204": [0.84, -0.33, 2.5], "Si217": [-2.16, 0.44, -1.97], "N289": [-0.72, -0.24, -2.86], "Si202": [-0.3, -1.89, -2.41], "Si226": [2.72, 1.62, 0.65], "Si207": [2.95, -1.27, 0.74], "Si223": [-1.75, 2.8, -0.05], "Si222": [-2.34, -1.06, 2.17], "H180": [1.05, 3.17, 0.8], "N255": [2.96, -1.56, -0.97], "N183": [0.85, 1.29, 3.19], "N268": [-3.34, 0.02, 1.34], "N271": [-2.29, -2.73, 1.44], "N173": [1.4, -1.68, 3.3], "N235": [-1.09, 3.56, 1.36], "N177": [-1.79, 3.74, -1.48], "Si220": [-3.81, 1.52, 1.81], "N263": [-2.3, -0.83, 3.8], "N250": [-3.41, 3.0, 0.86], "Si196": [-3.67, 0.12, 4.09], "Si216": [-5.41, -0.43, 1.8], "N256": [-5.08, -0.62, 3.45]}}, "change of HSE06's formation energy in a cell of twice the area, eV": 0.12, "higher_forms_without_the_electronic_search": {"HSE06": [{"eV_higher": 0.03, "net_spin_moment_mu_B": 0, "new_bonds_angstrom": {"N237–Ga293": 1.91, "N247–Ga293": 1.99, "N270–Ga293": 1.86, "N282–Ga293": 1.91}}], "r²SCAN": [{"eV_higher": 0.05, "net_spin_moment_mu_B": 0, "new_bonds_angstrom": {"N237–Ga293": 1.91, "N247–Ga293": 1.99, "N270–Ga293": 1.86, "N282–Ga293": 1.9}}, {"eV_higher": 1.08, "net_spin_moment_mu_B": 0, "new_bonds_angstrom": {"Si213–N247": 1.98, "Si223–N250": 1.94, "N237–Ga293": 1.8, "N247–Ga293": 2.3, "N268–Ga293": 1.9, "N270–Ga293": 1.82}, "broken_bonds_angstrom": {"Si222–N237": 2.58, "Si223–N268": 3.26}}]}}], "to_add_to_HSE06's_formation_energies_eV": {"with Ga from GaN that is in equilibrium with the element N": 1.12, "with Si from amorphous Si₃N₄ that is in equilibrium with the element N": -2.1}, "charges_tried_and_not_held": {"r²SCAN": {"−2": "an electron lay in the stack's own empty states, wholly or in part"}}, "agreement_of_the_functionals": {"formation_energies_of_one_sign": "2 of 3"}, "run_times": ["r²SCAN relaxation in our DFT code, 11 runs (292 atoms): 60 to 1,247 s each on 16 vCPUs (AMD EPYC, Intel Xeon).", "search of the defect's forms with the learned potential PET-MAD, 2 runs (292 atoms): 448 to 496 s each on 16 vCPUs (AMD EPYC).", "r²SCAN single point with a search for lower states in our DFT code, 2 runs (292 atoms): 124 to 177 s each on 16 vCPUs (AMD EPYC).", "r²SCAN rough single points on the proposed forms in our DFT code, 3 runs (292 atoms): 67 to 133 s each on 16 vCPUs (AMD EPYC).", "r²SCAN relaxation in our DFT code, 10 runs (292 atoms): 13 to 41 s each on one H100.", "relaxations with a learned potential, and not DFT, 6 runs (292 atoms): 8 to 16 s each on one shared H100.", "r²SCAN single point with a search for lower states in our DFT code, 3 runs (292 atoms): 12 to 21 s each on one H100.", "HSE06 relaxation in our DFT code, 2 runs (292 atoms): 427 to 520 s each on 16 vCPUs (AMD EPYC).", "HSE06 single point with a search for lower states in our DFT code (292 atoms): 599 s on 32 vCPUs (AMD EPYC).", "HSE06 relaxation in our DFT code, 8 runs (292 to 584 atoms): 22 to 125 s each on one H100.", "HSE06 single point with a search for lower states in our DFT code, 4 runs (292 atoms): 40 to 42 s each on one H100.", "HISS single point with a search for lower states in our DFT code, 3 runs (292 atoms): 52 to 58 s each on one H100.", "HISS single point with a search for lower states in our DFT code (292 atoms): 620 s on 32 vCPUs (AMD EPYC).", "TASK single point with a search for lower states in our DFT code, 3 runs (292 atoms): 12 to 17 s each on one H100.", "TASK single point with a search for lower states in our DFT code (292 atoms): 135 s on 16 vCPUs (AMD EPYC)."]}